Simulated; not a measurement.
{"subject": "Diffusion of one Cu adatom at an A step (with a square microfacet), with Co in every second site of its edge, of Cu(111)", "series": ["Cu adatoms at an A step (with a square microfacet) of Cu(111), with a solute in its edge, in which the solute changes"], "substrate": "The cell has Co₂Cu₇₈ and one adatom, in 10.08 × 10.39 Å at 90°, and is 23.7 Å high. It was cut from the fcc crystal (a = 3.564 Å in PBEsol), with close-packed rows along x, and its lowest 40 atoms are held. The slab is the vicinal (3 2 2) face, whose straight steps have no kinks and lie only four or five rows apart. The added element's arrangement is a chosen model, and wasn't compared with others, such as mixed, clustered or misfitted ones. In PBEsol the slab's moments of over 0.3 μB are all parallel. The clean slab was relaxed in each semilocal method, also from one random shake, which found nothing lower by over 0.02 eV. No other reconstruction was tried, whatever the real face does.", "method": {"PBEsol": "Plane-wave PAW in the DFT code, with a cutoff of 420 eV (the middle of a smooth one), 3 × 3 k-points centred on Γ, Gaussian smearing of 0.15 eV extrapolated to zero, and a dipole correction. Spin is collinear, with a free moment. Each site and saddle is converged to 0.03 eV/Å on DFT's own forces, and each saddle's DFT curvature along its path is negative or nearly zero, unless a doubt says otherwise. Forces had an SCF tolerance of 1e-6 eV an atom, which is looser than the default. Each energy had the default, and the program's search for lower electronic states. In a magnetic slab that search keeps the order of the slab's moments.", "r²SCAN+rVV10": "Converged in the same way at its own lattice constant (-0.1%), with a cutoff of 510 eV. Its points began at PBEsol's, and it had no search of its own for other sites or paths.", "RPBE": "Converged in the same way at its own lattice constant (+3.1%), with a cutoff of 420 eV. Its points began at PBEsol's, and it had no search of its own for other sites or paths.", "search": "The learned potential PET-OMat-S v1.0.0, corrected to this case's 42 PBEsol points, proposed the structures. From 25 unlike places it found 8 sites and traced 6 paths between sites, and 6 exchanges with one surface atom, of which DFT followed the lowest if it came within about 0.6 eV of the hops. Every energy here is DFT's, but which sites a saddle joins, and the stability of each point in other directions, rest on that corrected potential.", "left_out": "The energies have no zero-point or thermal part, and no spin–orbit coupling. The cell is neutral, and the surface has no defects but those named."}, "known_errors": ["Against 5 measured barriers along steps, r²SCAN+rVV10's median error is 35% (0.27 eV), and against 10 measured Ehrlich–Schwoebel barriers it is 0.15 eV (120% of their mean size), with 0.68 eV the worst. PBEsol's are 39% and 136%, and RPBE's 30% and 98%. Always guessing the median measured value would err by 18% and 0.05 eV (44%), so both miss our marks. It was noticed afterwards that one measured descent probably counts from a trap at the step's brink. Counted so, r²SCAN+rVV10's median error falls to 0.10 eV (85%), which still misses. Real steps have kinks, at which descent can be easier. On flat faces, mostly of metals, r²SCAN+rVV10's barriers have a median error of 26% against 87 measurements, which misses our mark of 20%.", "Against 26 measured adsorption energies of metal atoms, nearly all on metals, r²SCAN+rVV10's median error is 26% (0.53 eV; always guessing the measured median gives 15%), and it binds too strongly in 21. That misses our mark of 10%.", "A harder search from other starts, begun on another potential, was made for 7 random cases of this sort (1 slower one had not ended, and may do worse). It changed none of 27 barriers by over 0.03 eV, and 1 more had a value in only one of the searches. Rearranged structures are only met by chance, and it met one over 0.1 eV below the usual search's lowest in none of those cases.", "In 4 random cases at steps, one more layer with a finer k-mesh and more vacuum changed barriers by a mean of 0.02 eV (4% of their mean size) and at most 0.05 eV, and adsorption energies by a mean of 0.01 eV (1% or less of their mean size) and at most 0.01 eV. It changed one case's Ehrlich–Schwoebel barriers by more, from +0.09 to -0.06 eV by a hop, and from -0.07 to -0.16 by exchange. Wider terraces weren't tried. "], "meanings": "An adsorption energy is from the clean slab and the free atom, and is negative where the atom binds. The terrace's hop runs along the step, between the first and second rows behind the edge's own. A barrier for descending counts from the lowest site at the brink, or from the terrace's if the brink has none. An Ehrlich–Schwoebel barrier is the descent's saddle less that of the terrace's hop. In an exchange the adatom takes the place of an atom of the edge, and pushes it out to the step's foot. Exchange on the terrace and along the foot isn't covered, though on some (100) faces it is the terrace's easier move.", "energies_eV": {"barrier for hopping on the terrace": {"PBEsol": 0.078, "r²SCAN+rVV10": 0.081, "RPBE": 0.073}, "barrier for hopping along the step's foot": {"PBEsol": 0.422, "r²SCAN+rVV10": 0.355, "RPBE": 0.343}, "barrier for descending by a hop": {"PBEsol": 0.559, "r²SCAN+rVV10": 0.642, "RPBE": 0.473}, "Ehrlich–Schwoebel barrier, by a hop": {"PBEsol": 0.339, "r²SCAN+rVV10": 0.501, "RPBE": 0.28}, "barrier for descending by exchange": {"PBEsol": 0.416, "r²SCAN+rVV10": 0.293, "RPBE": 0.358}, "Ehrlich–Schwoebel barrier, by exchange": {"PBEsol": 0.197, "r²SCAN+rVV10": 0.152, "RPBE": 0.165}, "energy at the step's foot, from the terrace": {"PBEsol": -0.776, "r²SCAN+rVV10": -0.684, "RPBE": -0.547}, "adsorption energy at the step's foot": {"PBEsol": -3.87, "r²SCAN+rVV10": -3.888, "RPBE": -2.869}}, "agreement_between_methods": ["The barrier for hopping along the step's foot spans 0.079 eV among these 3 methods, or 21% of their mean size.", "The adsorption energy at the step's foot spans 1.019 eV among these 3 methods, or 29% of their mean size.", "Of descent by a hop and descent by exchange, descent by exchange is lower in PBEsol, r²SCAN+rVV10 and RPBE.", "They agree on the sign of each energy that more than one of them gives."], "rates_per_second": {"about": "At 25, 100, 250 and 400 °C, for crossing one copy of that saddle from the site that its barrier counts from, by transition-state theory with no tunnelling or recrossing. Every method takes PBEsol's prefactors, which treat the adatom alone, on a held slab, as a quantum harmonic oscillator. The prefactors haven't been checked against measurements, and an error of 0.1 eV in a barrier changes a rate 49-fold at 25 °C and 5.6-fold at 400 °C.", "hopping on the terrace": {"prefactor": "2.0e12, 2.0e12, 2.0e12, 2.0e12 (from vibrations of 2.5, 2.9 and 5.8 THz at the site, and 3.6 and 5.8 THz across the saddle)", "note": "The barrier is under 3 kT from 25 °C in RPBE, and from 100 °C in PBEsol and r²SCAN+rVV10. The motion is then no longer by separate hops, and the rate is only a scale.", "PBEsol": "9.6e10, 1.8e11, 3.6e11, 5.2e11", "r²SCAN+rVV10": "8.6e10, 1.6e11, 3.3e11, 5.0e11", "RPBE": "1.2e11, 2.1e11, 4.0e11, 5.7e11", "fastest_over_slowest": "1.4, 1.3, 1.2, 1.1"}, "hopping along the step's foot": {"prefactor": "4.1e12, 4.1e12, 4.1e12, 4.1e12 (from vibrations of 3.7, 4.3 and 5.2 THz at the site, and 3.5 and 5.8 THz across the saddle)", "PBEsol": "3.0e5, 8.2e6, 3.5e8, 2.8e9", "r²SCAN+rVV10": "4.1e6, 6.6e7, 1.5e9, 8.9e9", "RPBE": "6.6e6, 9.5e7, 2.0e9, 1.1e10", "fastest_over_slowest": "22, 12, 5.8, 3.9"}, "descending by a hop": {"prefactor": "2.1e12, 2.1e12, 2.1e12, 2.1e12 (from vibrations of 2.4, 2.9 and 5.9 THz at the site, and 3.5 and 5.7 THz across the saddle)", "PBEsol": "7.5e2, 5.9e4, 8.7e6, 1.4e8", "r²SCAN+rVV10": "3.0e1, 4.5e3, 1.4e6, 3.3e7", "RPBE": "2.1e4, 8.6e5, 5.8e7, 6.1e8", "fastest_over_slowest": "7.2e2, 1.9e2, 42, 18"}, "descending by exchange": {"prefactor": "2.0e12, 2.0e12, 2.0e12, 2.0e12 (assumed to be that for hopping on the terrace, so these rates may be tenfold off or more)", "PBEsol": "1.9e5, 4.8e6, 2.0e8, 1.5e9", "r²SCAN+rVV10": "2.2e7, 2.2e8, 3.0e9, 1.3e10", "RPBE": "1.8e6, 2.9e7, 7.1e8, 4.2e9", "fastest_over_slowest": "1.2e2, 46, 15, 8.3"}}, "sites_and_saddles_in_PBEsol": {"terrace site": {"nearest_neighbours_A": "1 Cu at 2.33, 1 Cu at 2.34, 1 Cu at 2.37", "distance_beyond_the_edge's_row_A": -3.63, "height_over_the_edge's_row_A": 1.87, "most_displaced_atom_of_the_slab": "Cu, by 0.05 Å", "adatom's_Bader_charge_e": 0.05, "adatom's_Hirshfeld_moment_muB_along_the_top_layer's": 0.0, "change_in_the_work_function_eV": -0.3, "atoms_around_the_adatom_A": "Cu 0.00 0.00 0.00; Cu 1.27 0.27 -1.94; Cu -1.32 0.27 -1.92; Cu -0.03 -1.87 -1.45; Cu -0.03 2.37 -2.28; Cu 2.49 -1.84 -1.44; Cu -2.54 -1.85 -1.45; Cu -0.03 0.56 -4.06; Cu 1.23 -1.59 -3.62; Cu -1.28 -1.59 -3.61; Cu 2.51 2.39 -2.32; Cu -2.55 2.39 -2.32"}, "saddle on the terrace": {"energy_over_the_terrace_site_eV": 0.078, "nearest_neighbours_A": "2 Cu at 2.29, 1 Cu at 2.66", "distance_beyond_the_edge's_row_A": -3.16, "height_over_the_edge's_row_A": 1.86, "most_displaced_atom_of_the_slab": "Cu, by 0.11 Å", "adatom's_Bader_charge_e": 0.05, "adatom's_Hirshfeld_moment_muB_along_the_top_layer's": 0.0, "change_in_the_work_function_eV": -0.29, "adatom's_rough_share_of_the_motion_along_the_path": 0.97, "atoms_around_the_adatom_A": "Cu 0.00 0.00 0.00; Cu -0.72 -1.47 -1.60; Cu 0.62 0.78 -2.06; Cu 1.78 -1.33 -1.46; Cu -1.88 0.71 -1.90; Co 0.57 -3.48 -1.24; Cu 3.12 0.75 -1.98; Cu -0.67 2.86 -2.39; Cu -3.22 -1.40 -1.54; Cu 0.58 -1.12 -3.71; Cu 1.86 2.88 -2.41"}, "site at the brink": {"energy_over_the_terrace_site_eV": -0.142, "nearest_neighbours_A": "1 Co at 2.30, 2 Cu at 2.37", "distance_beyond_the_edge's_row_A": -1.2, "height_over_the_edge's_row_A": 1.85, "most_displaced_atom_of_the_slab": "Co, by 0.06 Å", "adatom's_Bader_charge_e": 0.0, "adatom's_Hirshfeld_moment_muB_along_the_top_layer's": -0.02, "change_in_the_work_function_eV": -0.27, "atoms_around_the_adatom_A": "Cu 0.00 0.00 0.00; Co 0.00 -1.59 -1.67; Cu -1.27 0.55 -1.92; Cu 1.28 0.55 -1.92; Cu -2.50 -1.53 -1.54; Cu 2.50 -1.53 -1.54; Cu 0.00 2.65 -2.35; Cu -1.27 -1.36 -3.67; Cu 1.27 -1.36 -3.67; Cu 0.00 0.80 -4.07"}, "saddle of the descent by a hop": {"energy_over_the_terrace_site_eV": 0.417, "nearest_neighbours_A": "1 Co at 2.27, 1 Cu at 2.31", "distance_beyond_the_edge's_row_A": 1.0, "height_over_the_edge's_row_A": 1.56, "most_displaced_atom_of_the_slab": "Cu, by 0.04 Å", "adatom's_Bader_charge_e": 0.0, "adatom's_Hirshfeld_moment_muB_along_the_top_layer's": -0.06, "change_in_the_work_function_eV": -0.21, "adatom's_rough_share_of_the_motion_along_the_path": 0.97, "atoms_around_the_adatom_A": "Cu 0.00 0.00 0.00; Co -1.17 0.70 -1.81; Cu 1.40 0.67 -1.71; Cu 0.11 2.75 -2.05; Cu -1.16 -1.26 -3.28; Cu 1.37 -1.28 -3.28; Cu 0.11 0.86 -3.82; Cu -3.66 0.68 -1.73"}, "saddle of the descent by exchange": {"energy_over_the_terrace_site_eV": 0.275, "nearest_neighbours_A": "1 Cu at 2.28, 1 Cu at 2.33, 1 Cu at 2.42, 1 Co at 2.58", "distance_beyond_the_edge's_row_A": -0.61, "height_over_the_edge's_row_A": 1.3, "most_displaced_atom_of_the_slab": "Cu, by 1.18 Å, with its neighbours 1 Cu at 2.25, 1 Cu at 2.28, 1 Co at 2.36, 1 Cu at 2.57, 1 Cu at 2.65 Å", "adatom's_Bader_charge_e": -0.04, "adatom's_Hirshfeld_moment_muB_along_the_top_layer's": 0.02, "change_in_the_work_function_eV": -0.1, "adatom's_rough_share_of_the_motion_along_the_path": 0.3, "atoms_around_the_adatom_A": "Cu 0.00 0.00 0.00; Cu 0.69 -1.91 -1.04; Cu -1.10 1.33 -1.56; Cu 1.43 1.25 -1.49; Co -2.18 -0.79 -1.13; Co 2.75 -0.76 -1.13; Cu -1.04 -0.67 -3.20; Cu 1.42 -0.67 -3.17; Cu 0.18 3.37 -1.94; Cu 0.19 1.49 -3.65; Cu -3.58 1.24 -1.50; Cu 0.09 -2.91 -2.96"}, "site at the step's foot": {"energy_over_the_terrace_site_eV": -0.776, "nearest_neighbours_A": "1 Cu at 2.37, 1 Cu at 2.38, 1 Co at 2.43, 1 Cu at 2.44, 1 Cu at 2.49", "distance_beyond_the_edge's_row_A": 2.13, "height_over_the_edge's_row_A": -0.06, "most_displaced_atom_of_the_slab": "Cu, by 0.07 Å", "adatom's_Bader_charge_e": 0.0, "adatom's_Hirshfeld_moment_muB_along_the_top_layer's": -0.01, "change_in_the_work_function_eV": -0.05, "atoms_around_the_adatom_A": "Cu 0.00 0.00 0.00; Cu -1.30 0.14 -1.98; Cu 1.32 0.14 -1.97; Co -1.24 2.05 -0.41; Cu 1.28 2.06 -0.32; Cu 0.01 -1.98 -1.52; Cu 0.02 2.29 -2.44; Cu -2.50 -1.99 -1.54; Cu 2.53 -1.99 -1.54; Cu 0.01 0.47 -4.14; Cu -2.51 2.29 -2.45; Cu 2.53 2.29 -2.44"}, "saddle along the step's foot": {"energy_over_the_terrace_site_eV": -0.354, "nearest_neighbours_A": "1 Cu at 2.26, 1 Cu at 2.48, 2 Cu at 2.51", "distance_beyond_the_edge's_row_A": 2.59, "height_over_the_edge's_row_A": -0.09, "most_displaced_atom_of_the_slab": "Cu, by 0.20 Å", "adatom's_Bader_charge_e": 0.04, "adatom's_Hirshfeld_moment_muB_along_the_top_layer's": 0.0, "change_in_the_work_function_eV": -0.11, "adatom's_rough_share_of_the_motion_along_the_path": 0.9, "atoms_around_the_adatom_A": "Cu 0.00 0.00 0.00; Cu 0.00 0.63 -2.17; Cu 0.00 2.44 -0.41; Cu 1.25 -1.52 -1.55; Cu -1.25 -1.52 -1.55; Cu -2.52 0.60 -1.97; Cu 2.51 0.60 -1.97; Co 2.51 2.51 -0.46; Co -2.51 2.51 -0.46; Cu 0.00 -3.65 -1.18; Cu 1.27 2.76 -2.51; Cu -1.27 2.76 -2.51; Cu 0.00 -1.22 -3.78"}}, "clean_surface": {"work_function_eV": {"PBEsol": 4.77, "r²SCAN+rVV10": 4.73, "RPBE": 4.41}, "largest_Hirshfeld_moment_of_an_atom_muB": {"PBEsol": 1.69, "r²SCAN+rVV10": 2.0, "RPBE": 1.87}}, "free_atom": {"moment_muB": {"PBEsol": 1.0, "r²SCAN+rVV10": 1.0, "RPBE": 1.0}}, "run_times": ["r²SCAN+rVV10 relaxation of a bulk metal in the DFT code (1 atoms): 8 s on 8 vCPUs (AMD EPYC).", "r²SCAN+rVV10 relaxation of a clean slab (80 atoms): 1,455 s on 16 vCPUs (AMD EPYC).", "PBEsol relaxation of a bulk metal in the DFT code (1 atoms): 7 s on 8 vCPUs (AMD EPYC).", "PBEsol relaxation of a clean slab, 2 runs (80 atoms): 85 to 559 s each on 16 vCPUs (AMD EPYC).", "search for sites and paths on the learned potential PET-OMat-S v1.0.0 (81 atoms): 203 s on 8 vCPUs (Intel Xeon).", "PBEsol single points that steer the search in the DFT code, 10 runs (81 atoms): 74 to 181 s each on 16 vCPUs (AMD EPYC).", "search for sites and paths on the learned potential PET-OMat-S v1.0.0, corrected to the DFT points so far, 5 runs (81 atoms): 207 to 408 s each on 8 vCPUs (AMD EPYC, Intel Xeon).", "PBEsol points that settle a minimum, and its search for lower states, in the DFT code, 4 runs (81 atoms): 657 to 957 s each on 16 vCPUs (AMD EPYC).", "PBEsol points that settle a saddle, and its search for lower states, in the DFT code, 6 runs (81 atoms): 866 to 1,364 s each on 16 vCPUs (AMD EPYC).", "PBEsol single point of a clean slab, with the search for lower states, in the DFT code (80 atoms): 716 s on 16 vCPUs (AMD EPYC).", "PBEsol states of a free atom in the DFT code (1 atoms): 11 s on 8 vCPUs (AMD EPYC).", "PBEsol single points for the adatom's vibrations in the DFT code, 6 runs (81 atoms): 423 to 508 s each on 16 vCPUs (AMD EPYC).", "r²SCAN+rVV10 single point of a clean slab, with the search for lower states, in the DFT code (80 atoms): 3,776 s on 16 vCPUs (AMD EPYC).", "r²SCAN+rVV10 states of a free atom in the DFT code (1 atoms): 30 s on 8 vCPUs (AMD EPYC).", "r²SCAN+rVV10 points that settle a minimum, and its search for lower states, in the DFT code, 3 runs (81 atoms): 2,231 to 2,667 s each on 16 vCPUs (AMD EPYC).", "r²SCAN+rVV10 points that settle a saddle, and its search for lower states, in the DFT code, 6 runs (81 atoms): 1,762 to 6,609 s each on 16 vCPUs (AMD EPYC).", "RPBE relaxation of a bulk metal in the DFT code (1 atoms): 6 s on 8 vCPUs (AMD EPYC).", "RPBE relaxation of a clean slab, 2 runs (80 atoms): 179 to 1,252 s each on 16 vCPUs (AMD EPYC).", "RPBE single point of a clean slab, with the search for lower states, in the DFT code (80 atoms): 1,649 s on 16 vCPUs (AMD EPYC).", "RPBE states of a free atom in the DFT code (1 atoms): 11 s on 8 vCPUs (AMD EPYC).", "RPBE points that settle a minimum, and its search for lower states, in the DFT code, 3 runs (81 atoms): 1,330 to 1,862 s each on 16 vCPUs (AMD EPYC).", "RPBE points that settle a saddle, and its search for lower states, in the DFT code, 6 runs (81 atoms): 1,518 to 2,331 s each on 16 vCPUs (AMD EPYC).", "r²SCAN+rVV10 points that settle a minimum, and its search for lower states, in the DFT code (81 atoms): 94 s on one H100.", "RPBE points that settle a minimum, and its search for lower states, in the DFT code (81 atoms): 68 s on one H100."]}